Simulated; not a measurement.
{"formula": "C12H17IO3", "space_group": "P2_1", "property": "orbital make-up of the electronic states", "method": {"name": "r²SCAN+rVV10, with Löwdin's projections of the states", "program": "our DFT code", "known_error": "In our tests on 61 crystals, our DFT code and VASP agreed within 0.05 eV on a centre and 1 point on a share nine times in ten, but another choice of orbitals often changes a share by 10 to 60% of itself, and typically moves a centre by 0.1 eV, or by 0.3 for an early metal's d and 0.7 for a metal's p."}, "notes": ["Our DFT code projects the states on free atoms' orbitals, made orthogonal by Löwdin's method, and our own script averages over energy, so counts and shares are approximate.", "A shell's centre is the mean energy of the middle 80% of its filled states, over all its element's atoms, and its marks are the means around their 10% and 90% points. Its count includes its share of the bonds, so a formally empty shell has one too.", "What a shell has below the lowest energy that is counted, as in the 2s bands of N, O and F, is left out, so its count can be short.", "Energies are from the valence-band top, and states are counted down to −12 eV. A shell may have gaps between its marks, so its centre is a mean and needn't be a level. Weight in a distant band can pull a mark far out, and the centre too.", "The shares of the highest filled and the lowest empty state are means over any states that are degenerate with them. Those within 0.3 eV can differ, since a flatter band nearby can outweigh that state.", "The rest of the states lies in shells that aren't named, such as most elements' outer s, or in no orbital, as between the atoms.", "These states are calculated without spin–orbit coupling, which would split I 5p.", "The remaining notes are on the crystal's structure and ground state.", "In a crystal of molecules, the gap in r²SCAN+rVV10 was typically 35 to 45% narrower than by G₀W₀ in our tests."], "values": {"filled_shells": {"C 2p": {"electrons_per_atom": 2.8, "centre_eV": -4.71, "lower_mark_eV": -8.9, "upper_mark_eV": -1.5}, "H 1s": {"electrons_per_atom": 0.7, "centre_eV": -4.86, "lower_mark_eV": -9.3, "upper_mark_eV": -2.0}, "O 2p": {"electrons_per_atom": 4.6, "centre_eV": -4.07, "lower_mark_eV": -8.4, "upper_mark_eV": -1.0}, "I 5p": {"electrons_per_atom": 5.1, "centre_eV": -0.81, "lower_mark_eV": -3.0, "upper_mark_eV": -0.3}}, "shares_within_0.3_eV_of_the_valence_band_top_percent": {"C 2p": 62, "I 5p": 22, "O 2p": 7, "H 1s": 6, "the rest": 2}, "shares_within_0.3_eV_of_the_conduction_band_bottom_percent": {"C 2p": 38, "I 5p": 33, "H 1s": 8, "O 2p": 1, "the rest": 20}, "shares_of_the_highest_filled_state_percent": {"C 2p": 53, "I 5p": 34, "O 2p": 7, "H 1s": 5, "the rest": 2}, "shares_of_the_lowest_empty_state_percent": {"C 2p": 39, "I 5p": 32, "H 1s": 9, "O 2p": 1, "the rest": 19}}, "structure": {"cell": {"a": 6.546, "b": 9.115, "c": 11.131, "beta": 106.97}, "sites": [["C", "2a", -0.0073, 0.0022, 0.2499], ["C", "2a", 0.0575, 0.3491, 0.803], ["C", "2a", 0.1778, 0.9893, 0.6896], ["C", "2a", 0.1779, 0.9051, 0.4727], ["C", "2a", 0.197, 0.5761, 0.7234], ["C", "2a", 0.1935, 1, 0.3616], ["C", "2a", 0.2772, 0.9802, 0.8121], ["C", "2a", 0.294, 0.1476, 0.5373], ["C", "2a", 0.2926, 0.9944, 0.5907], ["C", "2a", 0.3693, 0.521, 0.2274], ["C", "2a", 0.4696, 0.4497, 0.3539], ["C", "2a", 0.486, 0.4773, 0.1327], ["H", "2a", 0.0043, 0.9908, 0.6556], ["H", "2a", 0.0114, 0.8885, 0.4696], ["H", "2a", 0.1072, 0.2813, 0.7355], ["H", "2a", 0.0799, 0.7977, 0.1774], ["H", "2a", 0.1629, 0.6897, 0.6939], ["H", "2a", 0.1899, 0.3514, 0.8893], ["H", "2a", 0.1818, 0.9721, 0.877], ["H", "2a", 0.2016, 0.4883, 0.1943], ["H", "2a", 0.2405, 0.5158, 0.6496], ["H", "2a", 0.25, 0.7974, 0.4707], ["H", "2a", 0.3351, 0.5742, 0.8069], ["H", "2a", 0.3308, 0.9677, 0.3308], ["H", "2a", 0.3522, 0.4081, 0.4939], ["H", "2a", 0.3748, 0.6401, 0.2396], ["H", "2a", 0.4382, 0.3661, 0.097], ["H", "2a", 0.4385, 0.5491, 0.0503], ["H", "2a", 0.4665, 0.33, 0.3424], ["O", "2a", 0.2364, 0.1474, 0.4123], ["O", "2a", 0.3444, 0.2615, 0.5954], ["O", "2a", 0.3532, 0.4911, 0.4383], ["I", "2a", 0.0742, 0.1368, 0.1022]], "relaxed_in": "r²SCAN+rVV10", "starting_structure": "a measured one from the Crystallography Open Database"}, "ground_state": {"method": "r²SCAN+rVV10", "program": "our DFT code", "energy_above_hull_meV_per_atom": 152, "magnetic_order": "none"}, "run_times": {"this_property": ["Our DFT code, r²SCAN+rVV10 single point with density of states (66 atoms, 36 k-points, 324-point k-mesh for the density of states): 6.6 min on 16 vCPUs (Intel Xeon)."]}}